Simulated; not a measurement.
{"formula": "Ba4PbAt4", "space_group": "C2/m", "property": "relaxed structure and formation energy", "method": {"name": "r²SCAN+rVV10", "program": "dft", "known_error": "On compounds with a large volume per atom in our tests, it missed measured formation enthalpies by 0.06 eV per atom and volumes by 1.7% on average."}, "notes": ["A learned potential took the relaxation's first steps, and DFT finished it. No distortion of lower symmetry was looked for, except any that an order of spins or orbitals brings, so the crystal may be unstable against one.", "The values with spin–orbit coupling rest on a further run, with no atom moved. All the others leave it out. In our tests on four compounds of Pb, formation energies lay 0.12 eV per atom below measured enthalpies on average without the coupling, and 0.03 below with it.", "The hull is built from a list of measured and predicted phases of these elements, in the same method. Most of those were relaxed by a learned potential and then loosely by DFT, which in a few left the potential's cell as it was.", "A label such as Ba1 counts that element's sites, in the structure's order.", "The formation energy is relative to bcc Ba, fcc Pb and solid At₂ (a calculated form, as the solid has never been made).", "Our list of phases has no other structure of this formula, so none was compared.", "Nearly all the compounds of At from which the hull is built are copies of like elements' compounds, so a missing competing phase is likelier than usual.", "Spin–orbit coupling, left out unless a result names it, is strong in At. In our r²SCAN tests it raised four astatides' formation energies by 0.2 eV per At atom, lowered KAtF₄'s by as much, and narrowed the astatides' gaps by up to 0.9 eV.", "Astatine has no stable isotope, so this crystal is radioactive.", "Its two gaps alone don't show whether spin–orbit coupling has inverted the bands.", "Without spin–orbit coupling, the gap in r²SCAN+rVV10 of a compound of Pb, Bi or Po can be far wider than the real one, as it is in PbTe and Bi₂Te₃.", "With spin–orbit coupling a gap in r²SCAN+rVV10 is usually too narrow, unless the bands are inverted, so it needn't be nearer the real one than the gap without."], "caution": "Some of these results are doubtful; see the notes after them.", "values": {"formation_energy_eV_per_atom": -1.464, "energy_above_hull_meV_per_atom": 12, "band_gap_eV": 0.36, "gap_is_direct": false, "least_direct_gap_eV": 0.42, "density_g_per_cm3": 5.83, "volume_Å3_per_atom": 50.49, "magnetic_order": "none", "formation_energy_with_spin_orbit_eV_per_atom": -1.378, "band_gap_with_spin_orbit_eV": 0.21, "least_direct_gap_with_spin_orbit_eV": 0.3, "dimensions_of_bonding": 3, "is_polar": false, "nearest_neighbours_Å": {"Ba–Pb": 3.36, "Ba–At": 3.6}, "neighbours": {"Ba1": "1 Pb at 3.36 Å and 5 At (2 at 3.60 and 3 at 3.65 Å)", "Ba2": "2 Pb at 3.44 Å and 4 At (1 at 3.70, 1 at 3.72 and 2 at 3.74 Å)", "Pb": "6 Ba (2 at 3.36 and 4 at 3.44 Å) [octahedron, angles 83 to 97°]", "At1": "5 Ba (2 at 3.65, 1 at 3.72 and 2 at 3.74 Å)", "At2": "4 Ba (2 at 3.60, 1 at 3.65 and 1 at 3.70 Å)"}, "lowest_mixture_of_other_formulas": [{"formula": "Ba3PbAt2", "space_group": "Fddd", "share_of_atoms": 0.667, "formation_energy_eV_per_atom": -1.303, "structure_is_by_analogy": true}, {"formula": "BaAt2", "space_group": "Pnma", "share_of_atoms": 0.333, "formation_energy_eV_per_atom": -1.819, "structure_is_by_analogy": true}], "energy_above_that_mixture_meV_per_atom": 12}, "structure": {"cell": {"a": 16.621, "b": 5.134, "c": 12.125, "beta": 118.57}, "sites": [["Ba", "4i", 0.1832, 0, 0.2881], ["Ba", "4i", 0.4087, 0, 0.0937], ["Pb", "2a", 0, 0, 0], ["At", "4i", 0.1946, 0, 0.7875], ["At", "4i", 0.3987, 0, 0.5822]], "relaxed_in": "r²SCAN+rVV10", "before_relaxation": {"source": "a guess, made by putting other elements into another crystal's structure, with its cell estimated from like compounds, by learned potentials and a fit to DFT's volumes", "space_group": "C2/m", "cell": {"a": 17.029, "b": 5.072, "c": 12.335, "beta": 119.49}, "sites": [["Ba", "4i", 0.1774, 0, 0.2894], ["Ba", "4i", 0.405, 0, 0.0833], ["Pb", "2a", 0, 0, 0], ["At", "4i", 0.1913, 0, 0.7749], ["At", "4i", 0.4051, 0, 0.582]]}}, "notes_on_the_results": {"notes": ["With a gap as narrow as this crystal's, r²SCAN+rVV10 can put the wrong valley lowest, as it does in Ge.", "The relaxed crystal is itself among the listed phases, one built by analogy with a form of Ba₄PbI₄.", "No moments survive from a start with parallel spins.", "The band gap is indirect, from Γ to the zone-boundary point k = (1, 0, 0). The least direct gap lies at the zone-boundary point k = (1, 0, 0). Here k is in the reciprocal axes of the conventional cell."]}, "run_times": {"relaxation_and_ground_state": ["The learned potential PET-MAD, first guess at the structure, which DFT may not use (9 atoms): 11 s on 4 vCPUs (Intel Xeon).", "r²SCAN+rVV10 single point, 4 runs (9 atoms): from 32 s (30 k-points, light settings) to 86 s (20 k-points, spin-polarised) on 4 vCPUs (Intel Xeon), summing to 4.0 min.", "r²SCAN+rVV10 relaxation, unconverged (9 atoms, 48 k-points, 31 steps): 7.1 min on 16 vCPUs (Intel Xeon).", "r²SCAN+rVV10 relaxation, 2 runs (9 atoms, 2 steps): 28 s (48 k-points) and 39 s (108 k-points) on 16 vCPUs (Intel Xeon).", "r²SCAN+rVV10 single point with band energies (9 atoms, 54 k-points, bands at 103 k-points): 30 s on 16 vCPUs (Intel Xeon).", "r²SCAN+rVV10 single point with band energies (9 atoms, 54 k-points, bands at 10 k-points): 48 s on 4 vCPUs (Intel Xeon).", "r²SCAN+rVV10+SOC single point with band energies, 2 runs (9 atoms, 30 k-points): 2.3 min (bands at 11 k-points) and 6.5 min (with a search for the band edges over many further k-points) on 16 vCPUs.", "Together these used 5.0 vCPU-hours."]}}